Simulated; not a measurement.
{"formula": "RbK2PuI6", "space_group": "R3", "property": "magnetic ground state among collinear orders", "method": {"name": "r²SCAN+rVV10", "program": "dft", "known_error": "On compounds of Ce, Yb and the actinides in our tests, it told rightly whether a magnet has a net moment or is an antiferromagnet in 29 of 41, and gave moments to 30 of 43 that have no magnetic order."}, "notes": ["The moments are spins alone, and a site's is that within a sphere whose radius is about 0.4 of its atom's shortest bond.", "The values with spin–orbit coupling rest on a further run, with no atom moved and the spins started along c. All the others leave it out. A small change in an actinide's spin doesn't show that the coupling matters little.", "A partly filled 5f shell has several states in r²SCAN, and a calculation can end in one that is up to 0.1 eV per atom above the lowest, with another gap and another ranking of the magnetic orders.", "The moments on plutonium are the spins alone, without the orbital moment, which opposes the spin and is usually as large or larger. The real moments on plutonium, and their order, may be quite different, or they may vanish. With five 5f electrons plutonium's real moment is about 1 μB at most, and with six it is zero, so a larger spin here doesn't mean a larger real moment.", "r²SCAN puts the filled 5f levels of plutonium too high and the empty ones too low, so the real gap may be much wider than r²SCAN's, as it was by 1.5 to 2 eV in our tests of three dioxides.", "With spin–orbit coupling a gap in r²SCAN+rVV10 is usually too narrow, so it needn't be nearer the real one than the gap without."], "caution": "Some of these results are doubtful; see the notes after them.", "values": {"magnetic_order": "ferromagnetic", "kind_of_order_is_decided_in_this_method": false, "net_moment_μB_per_formula_unit": 5.0, "magnetisation_T": 0.12, "site_moments_μB": {"Pu": 4.93}, "with_spin_orbit": {"sizes_of_spin_moments_μB": {"Pu": 4.76}, "net_spin_moment_μB_per_formula_unit": 4.87}, "without_it_on_the_same_k_points": {"sizes_of_spin_moments_μB": {"Pu": 4.93}, "net_spin_moment_μB_per_formula_unit": 5.0}, "list_of_orders_from_another_structure_or_filling": [{"order": "spins opposed in 2/3 of the Pu–Pu pairs at 8.59 Å and 2/3 at 9.04 Å", "energy_meV_per_magnetic_atom": -22}, {"order": "spins opposed in 2/3 of the Pu–Pu pairs at 8.59 Å and 1/3 at 9.04 Å", "energy_meV_per_magnetic_atom": -22}, {"order": "parallel spins", "energy_meV_per_magnetic_atom": 0}, {"order": "spins opposed in none of the Pu–Pu pairs at 8.59 Å and all at 9.04 Å", "energy_meV_per_magnetic_atom": 0.1}]}, "structure": {"cell": {"a": 8.658, "c": 22.349}, "sites": [["Rb", "3a", 0, 0, 0], ["K", "3a", 0, 0, 0.1985], ["K", "3a", 0, 0, 0.7167], ["Pu", "3a", 0, 0, 0.514], ["I", "9b", 0.0534, 0.3522, 0.1033], ["I", "9b", 0.0567, 0.6772, 0.2668]], "relaxed_in": "r²SCAN+rVV10", "starting_structure": "a calculated one from the Alexandria database"}, "ground_state": {"method": "r²SCAN+rVV10", "program": "dft", "energy_above_hull_meV_per_atom": 55}, "notes_on_the_results": {"notes": ["By their coarse meshes of k-points, the list's energies can be several meV off.", "The magnetic order is undecided, since the lowest states are too close to rank with confidence. One of them has opposed spins and no net moment, and the values are for another.", "No state is clearly lower than this one, of those found from four collinear starts. The list's distances and energies, per Pu, are from rougher runs with fewer k-points, on the structure to which parallel spins first relaxed. With the two compared states relaxed and with the full k-points, the best other state lies 0.1 meV per Pu lower. That is so slight that parallel spins are shown by convention.", "Parallel spins gain 32 meV per Pu by a distortion that changes the crystal's symmetry, to which an opposed order led, and the comparison allows for that. Much of that gain may come from another filling of the f orbitals, and not from the atoms' moves.", "A distortion to a lower symmetry strains the crystal by up to 0.2% and shifts atoms by up to 0.02 Å, which is averaged out in the structure that is given.", "The list is from before parallel spins gained 32 meV per Pu, so its differences hold much of that gain, and aren't couplings of the spins."]}}